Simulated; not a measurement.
{"formula": "LaAu4Si2", "space_group": "Cmmm", "property": "optical response and colour of a metal", "method": {"name": "r²SCAN", "program": "dft", "known_error": "In our tests on 21 metals, its reflectance near 633 nm missed the measured one by 4 percentage points in the median, but by 19 to 28 in copper, TiN and AuAl₂, and in an earlier test by 38 in VN."}, "notes": ["The spectrum is that of independent particles, without local fields or spin–orbit coupling. The free electrons' damping isn't calculated, but taken as 0.1 eV. The transitions between bands are smeared by 0.1 eV, and their lifetimes, which would smooth peaks and dips, are left out.", "A reflectance is a flat surface's at normal incidence, and the colour is that of its mirror reflection in daylight. They and ε are means over polarisations. The film is free-standing and has that mean ε, and the sunlight is AM1.5G. The sphere is far smaller than the wavelength, and a value for a range is a mean over photon energy.", "r²SCAN puts the filled d bands of Au too high, so any transitions from them begin too low, in a true metal by some tenths of an eV. r²SCAN misplaces the f levels of La, so the transitions from or to them are unreliable.", "The lowest plasmon is taken as the first energy at which ε₁ rises through zero with an ε₂ under 2, or under 5 if that zero is sharp. The strongest peak of energy loss can lie far higher. Over 8 eV ε₁ often grazes zero, so the plasmon can be many eV wide, and another zero could have counted. Its energy hasn't been tested against measurement."], "values": {"unscreened_plasma_energy_of_free_electrons_eV": 5.39, "least_unscreened_plasma_energy_over_polarisations_eV": 5.22, "polarisation_of_plasmon_and_onset": "none, as they are those of the mean ε", "lowest_plasmon_eV": 12.85, "interband_onset_eV": null, "reflectance_percent": {"450 nm": 51, "550 nm": 53, "633 nm": 52, "650 nm": 53}, "permittivity_at_633_nm": {"ε1": -2.1, "ε2": 15}, "interband_ε2": {"0.5 eV": 44, "0.75 eV": 39, "1 eV": 28, "1.25 eV": 27, "1.5 eV": 19, "2 eV": 15, "3 eV": 12, "5 eV": 6.6}, "plasmonic_quality_−ε1/ε2_at_633_nm": 0.14, "colour_CIELAB": {"L*": 77, "a*": -2, "b*": 1, "C*": 2}, "sunlight_absorbed_by_an_opaque_piece_percent": 39, "daylight_through_a_10_nm_film_percent": 28, "width_of_hyperbolic_range_eV": 0.0, "absorption_of_a_small_sphere_in_water_um2_per_um3": {"400 to 700 nm": 18, "700 to 1350 nm": 6.0}, "mean_interband_ε2_from_800_to_2500_nm": 31}, "structure": {"cell": {"a": 4.422, "b": 13.626, "c": 4.437}, "sites": [["La", "2a", 0, 0, 0], ["Au", "4i", 0, 0.3246, 0], ["Au", "4j", 0, 0.1753, 0.5], ["Si", "4j", 0, 0.4111, 0.5]], "relaxed_in": "r²SCAN", "starting_structure": "a calculated one from the Alexandria database"}, "ground_state": {"method": "r²SCAN", "program": "dft", "energy_above_hull_meV_per_atom": 0, "magnetic_order": "none"}, "notes_on_the_results": {"notes": ["The free electrons' plasma energy is 5.39 eV (5.5 along a, 5.2 along b and 5.4 along c). With the transitions between bands, the lowest plasmon lies at 12.85 eV, where the mean ε₁ rises through zero and ε₂, with the free electrons' part, is 1.5.", "The mean ε₂ of the transitions between bands is already over 1 at 0.3 eV, the lowest energy that is looked at, so no onset is given. A clear window, in which it stays under 1 just above the plasmon, is looked for only where the plasmon lies under 5 eV.", "At 633 nm, by axis, ε is 0.92 + 14i along a, −7.2 + 17i along b and 0.10 + 14i along c. Depending on the polarisation, it reflects 47% along a, 61% along b and 48% along c, a contrast of 14 points.", "The absorption of a small sphere of it in water has no strong, clear peak between 0.5 and 5 eV, but rises to 72 μm² per μm³ by 5 eV. The sphere's plasmon needs ε₁ near −3.5 and a small ε₂.", "From 1.90 eV to 2.55 eV, ε₁ is negative for one polarisation and positive for another, and that is the widest of several such stretches. But to count as hyperbolic it has to be larger in size than ε₂ in both, and no such range is 0.05 eV wide. Within that stretch it comes nearest at 2.32 eV, where ε is 0.38 + 17i along a, −7.9 + 14i along b and 3.9 + 16i along c."]}, "run_times": {"this_property": ["r²SCAN single point with independent-particle optics (7 atoms, 480 k-points, 240-point k-mesh for the optics, 101 bands, k·p interpolation between the k-points): 77 s on 4 vCPUs (AMD EPYC)."]}}